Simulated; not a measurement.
{"series": "The residual resistivity of conductors with F between the sites, about 3 for each 100 of all the crystal's sites", "what_changes": "the host", "about": "These values are gathered from the members' own records, and the series may have further members that aren't given here. A pair of members is compared in the methods that have both. The methods disagree on it if two put it in opposite orders, each by more than any stated margin, and it's otherwise too close to tell if one is within that margin. Signs are counted likewise. A percentage is null where the mean size is within the margin. Agreement between methods doesn't show that they're right.", "quantities": [{"quantity": "the residual resistivity, in µΩ·cm", "methods_and_checks": ["The Kubo–Greenwood formula on plane-wave DFT in VASP, with our own extrapolation from an added scattering rate η to none, in three random supercells of about 200 sites, with their atoms at rest after relaxations by a learned potential and then PBEsol. That potential alone chose the place between the sites. The cells' scatter leaves a value unsure by several per cent or more, in all the methods alike, so close members' order is unsure. We didn't calculate whether a crystal would hold so much disorder. We compared about 680 of our results with about 3 defects for each 100 sites, in PBEsol, with the dilute limit by another method and program, which they needn't match exactly. In hosts with ample carriers, about 530 defects with no spin gave a median of 0.99 times that limit, with four fifths between 0.78 and 1.22 times, and all between 0.3 and 2.5. Another 70 weak scatterers, whose limit is under 5 µΩ·cm, gave 0.8 to 2.3 times, and 34 that were run with spin 0.2 to 1.9. In semimetals and other hosts with few carriers, 46 gave 0.1 to 3.3 times. That leaves out the cases that we call unresolved and ten whose guests lay in another place, and no larger amount was compared. The functionals share these errors, so their spread is no bound on them. This method narrowly passed its lab check on crystals. r²SCAN (or PBEsol, for three with moments) was off by a factor of 1.32 on average, where our limit for passing is 1.35, against the measured residual resistivities of 21 crystals with 2 to 26% of vacancies or solutes. It gave 0.6 to 1.3 times the measured value, but 3.5 times for one nitride whose perfect crystal is unstable. It put in the right order all ten pairs that differ only in amount, and whose measured values differ by over 20%. None had interstitials or exchanged atoms, and none was of NiAl, TiN, Ru, Mo, Rh or Ir."], "members": [{"member": "Al3Sc (L12), with 2.9 for each 100 of all its sites"}, {"member": "CuAl2 (θ phase), with 2.9 for each 100 of all its sites", "note": "In r²SCAN, PBEsol and LDA the cells differ so much that the value is over 15% unsure.", "r²SCAN": 12.5, "PBEsol": 11.5, "LDA": 11.1}, {"member": "Ta (bcc), with 3.0 for each 100 of all its sites", "r²SCAN": 16.9, "PBEsol": 16.9, "LDA": 17.0}]}]}